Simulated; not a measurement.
{"material": "amorphous SiO₂/largely crystalline HfO₂ with an oxide layer of 50% Nd and 50% U, at 3.6×10¹⁴ cations/cm²", "family": "thinner and thicker dipole layers between amorphous silica and largely crystalline hafnia", "design": {"dopant": "U", "codopant": "Nd", "share": 50, "cations": 4}, "added_cations_1e14_per_cm2": {"Nd": 1.81, "U": 1.81}, "method": "Learned potentials made this structure. NEP89 quenched the two films, and PET-MAD relaxed them, and then, with every mass set to 25 u, melted the middle of the stack at 5000 K, held it at 3200 K for 4.5 ps, cooled it to 1400 K in 9 ps and then to 100 K, and relaxed it. r²SCAN in our DFT code at 500 eV (PAW, Γ point, dipole correction) then relaxed it for up to 12 steps, towards 0.12 eV/Å. Atoms tagged 0 stayed where the potentials put them, and those tagged 2 moved as one body. The undoped stacks' and crystalline oxides' values were calculated beforehand in our DFT code, with the same PAW files. A threshold shift is the vacuum step of a blank, which is the same stack with a layer of HfO₂, less this stack's. The learned potential is poor for open 4f shells, so it melted La in place of Nd, and only the DFT relaxation tells the two apart. There Nd is trivalent, with its 4f electrons held in the core, so their levels are left out of the gap. The blank's layer has as many cations as this one. What HSE06 adds to the blank is taken from a blank with eight. No cell was tested for whether bonds still join the silica to the hafnia.", "check_against_measurements": "At this dose the method failed its check. With La, Al and Y, mean shifts from the blank were 0.165 V off, where predicting no shift gives 0.166, though the three came out in the measured order. From the stack with no layer, which wasn't the check's zero, they were 0.05 V off. The measured values were interpolated or scaled from other doses, and the other elements and quantities are unchecked at this one. No measured shift was compared for Nd. No measured shift was compared for U.", "limits": "There is no silicon channel, gate metal or fixed charge, and the layer was put at the interface by hand. The potentials have no explicit long-range electrostatics. PET-MAD's energies favour large dipoles more than r²SCAN's do, so it probably exaggerates differences between layers. The slab's free faces can set its gap. The melt's height is fixed by an assumed volume for each oxide, which the added thickness mostly repeats.", "note": "This is one small glass. Its step scatters from glass to glass by 0.6 to 1.2 V, depending on the layer, so only the mean of many is a prediction. A state's shares are as our DFT code divides it among the atoms, and another division would give other shares.", "caution": "Some of these results are doubtful; see the notes after them.", "zero_of_the_shifts": "The blank only adds HfO₂ to HfO₂, which should shift nothing, yet its vacuum step lies 0.21 ± 0.05 V from that of the stack with no layer, for an unknown cause. So the zero of these shifts is unsure by about that much, and those from the blank were mostly more negative than the measured ones.", "threshold_shift_of_all_cells_V": {"mean": -0.228, "standard_error": 0.063, "cells": 125, "mean_from_the_stack_with_no_layer": -0.016}, "r2SCAN": {"vacuum_step_hafnia_less_silica_eV": -1.262, "slab_gap_eV": 1.658, "highest_filled_state_shares": {"O": 0.95, "Si": 0.0, "Hf": 0.05, "U": 0.0, "Nd": 0.0}, "lowest_empty_state_shares": {"O": 0.12, "Si": 0.0, "Hf": 0.0, "U": 0.87, "Nd": 0.0}, "threshold_shift_V": 0.598, "largest_force_left_eV_per_angstrom": 0.108, "dopants": {"Nd": {"effective_coordination_number": 6.01, "oxygen_bond_angstrom": 2.403, "share_of_its_oxygens_on_Si": 0.5, "share_of_its_oxygens_on_Hf": 0.5}, "U": {"effective_coordination_number": 4.35, "oxygen_bond_angstrom": 2.004, "share_of_its_oxygens_on_Si": 0.33, "share_of_its_oxygens_on_Hf": 0.33}}, "Si_O_Si_bridges": 44, "oxygens_on_one_Si": 8, "O_O_bonds": 0}, "structure_from_the_learned_potentials": {"cell_angstrom": [10.5, 10.5, 28.0], "elements": "O Si Si O Si Si O O O O O O O O Si Si O Si O O Si O Si O O O O O O O O O Si Si Si Si O Si O O O O O O O O O Si Si Si O O Si O Si Si Si O O Si O Si O O O O O O O O Si O O O O Hf O Hf Hf O O Hf O O Hf O O O O O O O O O Hf O O O O Hf Hf O Hf Hf Hf O O Hf O Hf O O Hf Hf Hf O Hf O Hf Hf O Hf O O O O O O O O O O O O Hf O O Hf O O Hf Hf O O O O O U O Nd O Nd O O O O U", "tags": "0011110101001001111010101000011110000011100111111000010001011110000010012121122121112112222211121212122112222122222112121111111221211112222112121111111111111", "positions_angstrom": [[3.792, 8.636, 7.62], [7.759, 6.128, 5.887], [9.733, 1.304, 9.496], [7.495, 9.93, 12.315], [0.135, 8.708, 8.956], [3.323, 10.432, 11.851], [2.529, 9.743, 5.691], [4.212, 5.02, 9.825], [0.84, 8.974, 7.494], [9.582, 7.448, 8.869], [9.82, 1.981, 8.023], [0.315, 0.647, 6.002], [1.19, 8.242, 10.079], [5.934, 2.507, 5.596], [5.158, 8.145, 8.361], [7.234, 0.691, 11.398], [9.82, 1.453, 16.871], [3.184, 1.248, 9.034], [4.221, 3.028, 14.735], [5.305, 6.587, 7.979], [1.76, 8.123, 11.577], [7.894, 6.068, 7.498], [4.397, 3.522, 10.441], [7.062, 10.428, 5.551], [5.828, 2.947, 9.877], [6.581, 5.103, 5.439], [7.075, 1.338, 7.749], [5.059, 8.904, 5.314], [7.426, 7.683, 5.478], [5.182, 8.199, 9.965], [5.63, 7.098, 12.522], [6.11, 0.443, 10.226], [9.76, 3.886, 10.842], [0.003, 4.905, 6.026], [1.467, 10.311, 6.776], [2.9, 5.617, 5.82], [6.392, 8.9, 7.619], [5.436, 4.038, 5.904], [4.34, 3.613, 12.077], [8.843, 3.547, 12.124], [8.37, 1.277, 10.357], [0.161, 3.307, 5.873], [8.515, 2.015, 5.7], [10.493, 2.525, 10.306], [1.984, 9.599, 12.227], [3.164, 0.178, 10.253], [3.114, 2.684, 9.829], [7.705, 3.045, 13.186], [6.047, 1.541, 9.025], [7.073, 1.446, 6.13], [10.377, 5.223, 7.625], [4.625, 1.343, 8.328], [3.629, 8.592, 5.984], [8.98, 4.854, 9.75], [6.535, 8.962, 5.98], [9.963, 1.967, 6.402], [4.356, 5.309, 8.244], [3.563, 1.195, 12.8], [9.2, 5.596, 5.305], [3.558, 2.74, 13.292], [4.577, 9.422, 12.179], [4.712, 7.901, 11.494], [10.152, 10.224, 9.412], [1.372, 5.433, 5.352], [4.016, 4.548, 5.233], [2.956, 5.472, 7.445], [5.168, 4.098, 7.519], [2.117, 0.875, 7.849], [0.896, 7.252, 12.596], [3.246, 7.139, 5.412], [9.157, 5.873, 8.478], [6.807, 1.955, 12.381], [4.265, 7.471, 22.767], [2.409, 6.701, 17.099], [0.768, 10.286, 22.722], [6.014, 0.027, 18.59], [2.449, 9.206, 17.149], [0.767, 3.666, 21.232], [4.268, 8.917, 21.245], [0.237, 4.388, 15.002], [6.019, 5.081, 20.751], [2.57, 5.299, 18.573], [7.426, 6.933, 15.516], [9.434, 6.196, 13.746], [4.266, 3.665, 21.234], [0.856, 1.242, 18.899], [2.537, 1.452, 16.971], [6.019, 10.331, 20.761], [0.766, 5.031, 22.707], [7.764, 10.285, 22.722], [7.769, 5.032, 22.707], [2.517, 5.08, 20.751], [7.588, 6.476, 18.382], [9.726, 9.176, 17.232], [2.61, 0.1, 18.629], [7.764, 2.227, 22.763], [5.886, 1.375, 16.701], [7.764, 7.472, 22.766], [7.801, 1.04, 18.331], [6.016, 6.327, 22.337], [7.935, 8.149, 17.175], [4.265, 2.225, 22.765], [0.767, 8.919, 21.248], [0.92, 2.576, 17.365], [7.876, 1.29, 16.18], [2.517, 2.551, 20.95], [9.517, 7.804, 20.956], [7.767, 8.918, 21.246], [9.515, 10.331, 20.766], [6.054, 5.085, 18.618], [6.016, 7.804, 20.954], [2.516, 10.332, 20.763], [9.516, 6.326, 22.337], [9.515, 1.084, 22.346], [2.516, 6.327, 22.337], [0.831, 9.198, 19.176], [9.384, 5.299, 18.639], [0.767, 2.228, 22.762], [9.598, 0.109, 18.655], [6.016, 1.08, 22.344], [4.72, 7.575, 15.422], [0.823, 7.877, 17.628], [0.725, 6.414, 18.998], [7.763, 4.028, 19.181], [0.586, 3.908, 18.901], [4.444, 6.414, 18.544], [7.871, 9.162, 19.098], [9.516, 2.552, 20.952], [4.271, 10.283, 22.719], [8.872, 4.217, 16.895], [4.268, 5.031, 22.708], [2.688, 5.791, 14.305], [2.533, 3.946, 17.111], [4.204, 9.213, 19.099], [4.106, 7.968, 17.256], [9.517, 5.08, 20.75], [6.015, 2.552, 20.951], [7.765, 3.666, 21.233], [2.517, 7.806, 20.955], [4.287, 3.868, 19.048], [4.293, 2.67, 17.1], [2.516, 1.082, 22.345], [4.351, 1.235, 18.703], [0.767, 7.472, 22.766], [0.462, 4.811, 11.443], [2.04, 3.305, 13.207], [8.292, 2.327, 14.523], [1.306, 5.269, 13.198], [5.995, 8.938, 17.314], [6.452, 8.838, 14.035], [5.592, 4.319, 16.812], [5.137, 5.44, 14.605], [7.086, 4.405, 13.829], [7.783, 9.91, 15.687], [3.187, 7.324, 11.456], [9.724, 6.672, 16.933], [8.923, 5.28, 15.246]]}, "structure_after_r2SCAN": {"cell_angstrom": [10.5, 10.5, 28.0], "elements": "O Si Si O Si Si O O O O O O O O Si Si O Si O O Si O Si O O O O O O O O O Si Si Si Si O Si O O O O O O O O O Si Si Si O O Si O Si Si Si O O Si O Si O O O O O O O O Si O O O O Hf O Hf Hf O O Hf O O Hf O O O O O O O O O Hf O O O O Hf Hf O Hf Hf Hf O O Hf O Hf O O Hf Hf Hf O Hf O Hf Hf O Hf O O O O O O O O O O O O Hf O O Hf O O Hf Hf O O O O O U O Nd O Nd O O O O U", "tags": "0011110101001001111010101000011110000011100111111000010001011110000010012121122121112112222211121212122112222122222112121111111221211112222112121111111111111", "positions_angstrom": [[3.792, 8.636, 7.62], [7.759, 6.128, 5.887], [9.784, 1.287, 9.476], [7.554, 9.961, 12.227], [0.137, 8.692, 8.953], [3.316, 10.438, 11.833], [2.529, 9.743, 5.691], [4.207, 5.043, 9.818], [0.84, 8.974, 7.494], [9.579, 7.441, 8.87], [9.82, 1.981, 8.023], [0.315, 0.647, 6.002], [1.18, 8.224, 10.082], [5.934, 2.507, 5.596], [5.158, 8.145, 8.361], [7.295, 0.722, 11.332], [9.821, 1.678, 16.485], [3.182, 1.254, 9.02], [4.211, 3.154, 14.565], [5.305, 6.587, 7.979], [1.809, 8.108, 11.55], [7.894, 6.068, 7.498], [4.387, 3.536, 10.385], [7.062, 10.428, 5.551], [5.826, 2.971, 9.849], [6.581, 5.103, 5.439], [7.075, 1.338, 7.749], [5.059, 8.904, 5.314], [7.426, 7.683, 5.478], [5.258, 8.273, 9.94], [5.713, 7.149, 12.413], [6.139, 0.472, 10.204], [9.932, 3.891, 10.695], [0.003, 4.905, 6.026], [1.467, 10.311, 6.776], [2.9, 5.617, 5.82], [6.392, 8.9, 7.619], [5.436, 4.038, 5.904], [4.307, 3.637, 12.008], [9.061, 3.609, 12.026], [8.414, 1.33, 10.307], [0.161, 3.307, 5.873], [8.515, 2.015, 5.7], [10.616, 2.472, 10.256], [2.002, 9.581, 12.225], [3.156, 0.184, 10.24], [3.107, 2.696, 9.791], [7.778, 3.213, 12.944], [6.048, 1.561, 9.008], [7.073, 1.446, 6.13], [10.377, 5.223, 7.625], [4.625, 1.343, 8.328], [3.629, 8.592, 5.984], [8.997, 4.808, 9.699], [6.535, 8.962, 5.98], [9.963, 1.967, 6.402], [4.356, 5.309, 8.244], [3.57, 1.209, 12.767], [9.2, 5.596, 5.305], [3.513, 2.773, 13.179], [4.598, 9.46, 12.155], [4.756, 7.954, 11.434], [10.162, 10.205, 9.412], [1.372, 5.433, 5.352], [4.016, 4.548, 5.233], [2.956, 5.472, 7.445], [5.168, 4.098, 7.519], [2.117, 0.875, 7.849], [1.016, 7.195, 12.596], [3.246, 7.139, 5.412], [9.157, 5.873, 8.478], [6.906, 2.025, 12.285], [4.251, 7.771, 22.332], [2.368, 6.937, 16.663], [0.753, 10.585, 22.287], [5.975, 0.276, 18.152], [2.426, 9.46, 16.718], [0.753, 3.965, 20.797], [4.253, 9.217, 20.81], [0.234, 4.459, 14.961], [6.005, 5.38, 20.316], [2.556, 5.571, 18.146], [7.395, 7.136, 15.134], [9.47, 6.111, 13.408], [4.252, 3.964, 20.8], [0.868, 1.556, 18.458], [2.534, 1.712, 16.525], [6.005, 10.63, 20.326], [0.752, 5.33, 22.272], [7.75, 10.584, 22.287], [7.755, 5.332, 22.272], [2.503, 5.379, 20.316], [7.584, 6.75, 17.987], [9.712, 9.4, 16.844], [2.586, 0.38, 18.19], [7.75, 2.527, 22.328], [5.875, 1.576, 16.344], [7.75, 7.771, 22.331], [7.802, 1.3, 17.952], [6.002, 6.627, 21.902], [7.921, 8.423, 16.815], [4.25, 2.525, 22.33], [0.753, 9.218, 20.813], [0.926, 2.867, 16.86], [7.865, 1.52, 15.856], [2.503, 2.85, 20.515], [9.503, 8.104, 20.521], [7.752, 9.218, 20.811], [9.501, 10.63, 20.331], [6.045, 5.371, 18.206], [6.002, 8.104, 20.519], [2.502, 10.631, 20.328], [9.502, 6.625, 21.902], [9.501, 1.383, 21.911], [2.502, 6.626, 21.902], [0.83, 9.5, 18.736], [9.374, 5.572, 18.256], [0.752, 2.527, 22.327], [9.641, 0.402, 18.229], [6.002, 1.379, 21.909], [4.643, 7.71, 15.028], [0.806, 8.138, 17.202], [0.699, 6.726, 18.598], [7.745, 4.314, 18.781], [0.539, 4.21, 18.392], [4.418, 6.681, 18.114], [7.813, 9.426, 18.655], [9.501, 2.852, 20.517], [4.256, 10.583, 22.284], [8.61, 4.445, 16.563], [4.253, 5.33, 22.273], [2.834, 5.684, 13.844], [2.564, 4.208, 16.712], [4.206, 9.486, 18.65], [4.063, 8.21, 16.829], [9.503, 5.379, 20.315], [6.0, 2.851, 20.516], [7.751, 3.966, 20.798], [2.503, 8.105, 20.52], [4.293, 4.157, 18.63], [4.292, 2.922, 16.732], [2.502, 1.381, 21.91], [4.324, 1.504, 18.316], [0.752, 7.771, 22.331], [0.669, 4.831, 11.174], [1.95, 3.229, 13.095], [8.39, 2.73, 14.36], [1.181, 5.175, 13.141], [5.959, 9.173, 16.817], [6.374, 8.975, 13.908], [5.625, 4.585, 16.396], [5.125, 5.576, 14.245], [7.066, 4.587, 13.422], [7.796, 10.155, 15.342], [3.249, 7.38, 11.344], [9.709, 6.847, 16.483], [8.766, 5.425, 14.963]]}, "notes_on_the_results": {"known_limit": "Where our DFT code holds a lanthanide's 4f shell in the core, it uses pslibrary's PAW files with an added f projector. That projector was set by agreement with VASP, so a repeat in VASP isn't wholly independent. "}, "run_times": ["melt and quench of 2 cells with the learned potential PET-MAD, 64 runs (157 atoms): 1,991 to 5,179 s each on 4 vCPUs (AMD EPYC, Intel Xeon).", "r²SCAN relaxation in our DFT code, 126 runs (157 atoms): 367 to 2,082 s each on 16 vCPUs (AMD EPYC, Intel Xeon).", "HSE06 single point in our DFT code, 4 runs (157 atoms): 545 to 947 s each on 16 vCPUs (AMD EPYC)."]}